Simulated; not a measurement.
{"material": "amorphous Si₈₂Zn₁₈ oxide", "nominal_atomic_percent": {"O": 64.54, "Si": 29.08, "Zn": 6.38}, "how_its_cells_were_made": "The learned potential PET-MAD-S 1.6 cooled 6 melts of about 100 atoms (starting temperature 4100 to 4400 K) at 91 to 98 K/ps, with its pressure corrected to DFT's, to 45% of their starting temperature, and then to 300 K in a few ps. VASP, in r²SCAN+rVV10 without spin, then relaxed each glass's atoms and volume at 0 K. Springs kept the hot anions from pairing. So fast a quench leaves more disorder than a real glass has, and the composition may really crystallise or unmix.", "cell": "Number 5 of 6. One cell's values scatter about the glass's.", "atoms_in_the_cell": {"O": 65, "Si": 29, "Zn": 7}, "structure": {"method": "A learned potential's quench, last relaxed in r²SCAN+rVV10 by our DFT code.", "cubic_cell_side_angstrom": 11.505, "positions_angstrom": {"O": [[9.4, 8.25, 8.32], [3.92, 10.65, 4.25], [11.04, 5.19, 6.47], [2.4, 9.33, 6.21], [3.27, 8.68, 1.46], [4.48, 8.22, 5.08], [7.63, 0.68, 1.17], [8.49, 9.77, 10.42], [2.03, 5.82, 6.34], [5.05, 7.15, 2.67], [4.68, 10.16, 11.0], [8.21, 1.68, 5.0], [0.02, 9.47, 7.37], [0.34, 3.03, 2.53], [2.82, 3.36, 1.77], [9.04, 2.61, 0.08], [10.08, 4.05, 4.3], [9.64, 10.96, 4.67], [6.83, 5.08, 0.0], [2.42, 1.66, 3.71], [0.12, 11.08, 2.93], [11.1, 3.55, 10.29], [11.3, 8.78, 9.91], [6.81, 9.0, 8.73], [10.38, 0.41, 0.82], [0.04, 0.15, 9.85], [9.17, 0.49, 7.07], [4.22, 1.42, 10.24], [1.9, 4.2, 4.2], [7.02, 3.94, 4.21], [0.88, 7.21, 0.26], [0.69, 11.07, 5.47], [3.96, 5.7, 4.55], [9.46, 3.16, 6.76], [7.99, 7.13, 10.23], [3.1, 5.88, 1.41], [8.8, 4.63, 9.85], [11.43, 1.69, 7.67], [4.81, 0.47, 1.54], [2.35, 9.05, 10.56], [1.86, 0.23, 1.1], [4.6, 7.48, 11.41], [6.13, 2.84, 1.24], [1.21, 4.55, 8.48], [4.71, 10.44, 6.63], [9.36, 2.14, 2.58], [9.23, 2.09, 9.1], [8.5, 5.4, 5.87], [1.89, 4.38, 11.02], [9.24, 5.79, 0.69], [1.79, 11.4, 7.87], [11.01, 1.64, 4.56], [0.2, 9.76, 0.63], [6.32, 1.37, 3.34], [6.43, 6.49, 4.8], [5.02, 2.45, 8.0], [4.43, 4.22, 11.33], [6.37, 0.36, 9.0], [7.15, 10.92, 5.75], [6.08, 4.49, 6.56], [1.69, 2.15, 9.47], [3.58, 3.69, 6.19], [5.64, 2.13, 5.54], [6.41, 2.83, 10.14], [0.35, 6.98, 8.11]], "Si": [[0.88, 8.67, 11.13], [5.96, 3.73, 11.4], [9.11, 1.43, 1.16], [11.02, 8.33, 8.37], [4.96, 6.93, 4.28], [8.54, 0.2, 5.6], [9.8, 4.43, 5.85], [11.14, 0.04, 4.4], [3.84, 9.63, 5.54], [8.19, 8.49, 9.4], [5.49, 1.69, 9.36], [4.02, 7.2, 1.44], [6.88, 2.37, 4.46], [1.91, 3.01, 3.08], [8.21, 5.69, 10.96], [5.04, 3.23, 6.64], [0.79, 5.62, 7.36], [9.53, 3.23, 10.19], [3.77, 8.91, 11.37], [0.35, 11.22, 1.34], [2.84, 4.85, 5.32], [9.83, 1.86, 7.62], [3.06, 4.46, 0.62], [7.0, 5.11, 5.37], [6.17, 1.29, 1.71], [1.14, 3.63, 9.8], [1.26, 10.33, 6.77], [0.87, 0.93, 8.76], [10.57, 2.75, 3.48]], "Zn": [[10.11, 10.69, 10.42], [6.39, 10.44, 7.53], [3.49, 0.35, 11.5], [5.38, 0.13, 5.13], [6.44, 10.39, 10.27], [10.88, 6.34, 0.51], [3.22, 0.24, 2.8]]}}, "density": {"method": "The volume that VASP's r²SCAN+rVV10 gave after the learned potential's quench.", "known_error": "It was 4% from the measured density (root mean square) in 45 oxide glasses and dense films.", "g_per_cm3": 2.52}, "thermal_conductivity": {"method": "Calculated by the harmonic theory of Allen and Feldman, in r²SCAN+rVV10 without spin, by our plane-wave PAW DFT code. That relaxed the cell's atoms again at its volume, to 0.003 eV/Å, and found its force constants by perturbation theory, at 500 eV and Γ. They were interpolated to 4×4×4 wavevectors, with the long-ranged forces of the Born charges. A mode's diffusivity sums its couplings to the others by the heat flux, and we gave that sum's delta function a Gaussian's standard deviation of 1.4 meV, which is four spacings of the lower half of the modes. The modes have Bose–Einstein statistics, and the structure is frozen at every temperature. Anharmonicity, the long free paths of sound waves, any electrons' heat and a film's interfaces are left out.", "known_error": "It usually reads low, and it failed its check on films. For about 55 bulk oxide glasses at room temperature, it gave a median 0.8 of the measured value, and 0.65 to 1.1 for eight in ten. About a quarter of those were measured as diffusivities, which we multiplied by our own heat capacities. For 19 oxide and nitride films the median was 0.8 too, but that range was 0.5 to 1.6, and it predicted the changes between one laboratory's films no better than assuming none. In–Zn and In–Ga–Zn oxides read 0.45 to 0.75, and no oxide of Hf or Zr could be checked. Other temperatures are nearly unchecked, and the cold values can be much lower still, as Si₃N₄'s was at 100 K.", "at_300_k_w_per_m_k": 0.831, "along_x_y_and_z_at_300_k_w_per_m_k": [0.838, 0.767, 0.888], "by_temperature_w_per_m_k": {"100 K": 0.437, "150 K": 0.593, "200 K": 0.7, "250 K": 0.775, "300 K": 0.831, "400 K": 0.907, "500 K": 0.955, "600 K": 0.986}}, "dielectric_response": {"method": "Perturbation theory in r²SCAN+rVV10 by our DFT code, on a shifted 2×2×2 mesh, with the ions' part from the harmonic modes at Γ. One soft mode can dominate that part in a cell.", "known_error": "These weren't themselves checked against measurements. In 356 oxide cells both constants were a median 2% above those of a method in VASP, whose static constant erred by about 25% against measured oxides. That one was 1.6 to 1.8 times too high for five of nine films with much La or Zr, and only 0.4 to 0.6 of the four highest measured constants, those of Nb₂O₅, SrTa₂O₆, LaLuO₃ and a bismuth borate.", "electronic_dielectric_constant": 2.25, "static_dielectric_constant": 4.67, "mean_born_charges_e": {"O": -1.63, "Si": 3.2, "Zn": 1.91}}, "run_times": ["r²SCAN+rVV10 relaxation, perturbation theory with a field and Allen–Feldman sums in our DFT code (101 atoms): 411 s on 16 vCPUs (AMD EPYC)."]}